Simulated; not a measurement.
{"formula": "Cu3Ga3Te4Se2", "space_group": "C2", "property": "point defect", "of": {"defect": "Cu vacancy", "site": ["Cu", "4c", 0.0363, 0, 0.2854]}, "method": {"name": "DD-RSH-CAM supercell at one k-point, with the atoms held where r²SCAN+rVV10 left them after a search in PBEsol, and corrected for its size", "program": "VASP 6.6.1, with our DFT code for the band gap and the permittivities, and pydefect 0.10.1 for the correction"}, "notes": ["A shallow level's depth isn't the hybrid's own, since the model takes its mass and permittivity from the study in r²SCAN.", "The remaining notes are on the crystal's structure and ground state.", "r²SCAN+rVV10 puts Cu's and Ag's filled d levels too high, so such a compound's gap is typically 0.6 to 1.1 eV too narrow, and can close.", "With spin–orbit coupling a gap in r²SCAN+rVV10 is usually too narrow, so it needn't be nearer the real one than the gap without."], "caution": "Some of these results are doubtful; see the notes after them.", "values": {"host_band_gap_eV": 1.67, "stable_charges": [0, -1], "transition_levels": [{"charges": "0/-1", "above_valence_band_eV": 0.03, "below_conduction_band_eV": 1.64, "kind": "shallow acceptor"}]}, "structure": {"cell": {"a": 35.382, "b": 5.875, "c": 5.86, "beta": 99.27}, "sites": [["Cu", "4c", 0.0363, 0, 0.2854], ["Cu", "4c", 0.1253, 0.5145, 0.3844], ["Cu", "4c", 0.2057, 0.5201, 0.9399], ["Ga", "4c", 0.0385, 0.498, 0.7887], ["Ga", "4c", 0.1246, 0.9961, 0.865], ["Ga", "4c", 0.2066, 0.9907, 0.4686], ["Te", "4c", 0.0812, 0.2501, 0.5629], ["Te", "4c", 0.0811, 0.7529, 0.0913], ["Te", "4c", 0.1663, 0.2633, 0.1652], ["Te", "4c", 0.2499, 0.2538, 0.7637], ["Se", "2a", 0, 0.2501, 0], ["Se", "2b", 0, 0.7478, 0.5], ["Se", "4c", 0.1649, 0.7494, 0.6637]], "relaxed_in": "r²SCAN+rVV10", "starting_structure": "a calculated one from the Materials Project"}, "ground_state": {"method": "r²SCAN+rVV10", "program": "our DFT code", "energy_above_hull_meV_per_atom": 17, "magnetic_order": "none"}, "notes_on_the_results": {"notes": ["Charges from +1 to −1 were calculated, in a supercell of 96 atoms whose images lie 11.7 Å apart. There, at one mean-value k-point, away from Γ, VASP relaxed eight defect structures with PBEsol, and then, with r²SCAN+rVV10, the best at each charge that the defect held. A relaxation stops, often at its first step in the second functional, once it is predicted to gain under 4 meV more in the first or 8 meV in the second, and that gain is counted. One that runs out of steps may have up to 50 meV left. The size correction (after Kumagai and Oba) uses a static permittivity of 12.6 to 13.5 by axis. Of three sites it is on the one that is lowest at a charge of −1, by 0.04 and 0.06 eV in PBEsol. Its other charges were started only there, and on another site its levels may differ.", "VASP then ran DD-RSH-CAM on two of the defect's structures and on the perfect cell, with the atoms held. Those are the states that were stable in r²SCAN or might become so, and the hybrid hasn't tested any other charge. The valence-band top is the perfect cell's highest level, moved by r²SCAN's step from its k-point to the true top, and the gap of 1.7 eV is DD-RSH-CAM's by our DFT code. These values leave out spin–orbit coupling, which narrows the ground state's gap by 0.13 eV. DD-RSH-CAM's share of exact exchange falls from 100% at short range to 9% at long range, which is the inverse of the crystal's electronic permittivity, and is half way between at 0.4 Å. In our tests DD-RSH-CAM gives Cu₂O its measured gap, but makes those of CuCl, CuBr and CuI 0.5 to 0.8 eV too wide.", "As the Fermi level rises through the gap, the defect's charge goes from 0 to −1. (0/−1) is shallow: no deeper state of its hole was found, and a hydrogen-like model with a calculated band mass of 0.36 free-electron masses binds it by roughly 0.029 eV. No positive state was found to be stable in the gap.", "Counting from the valence-band top, the study from r²SCAN+rVV10's energies, in HSE06's gap of 1.3 eV, has (0/−1) shallow, about 0.029 eV from the valence-band top by a hydrogen-like model.", "At a charge of −1, its 2 nearest Se (at first 2.44 Å away) move by under 0.05 Å on average, and its 2 nearest Te (at first 2.55 Å away) move about 0.2 Å inwards.", "In DD-RSH-CAM some of the charge is in a band at a charge of 0, so that state is left out.", "These further numbers aren't settled. A state at a charge of 0 isn't counted, since some of the charge is in a band. If it is counted, then by DD-RSH-CAM's own states, at 0 and −1, (0/−1) lies 0.08 eV above the valence-band top. The energy of so spread a hole depends on the cell. At its one k-point, the perfect crystal's highest filled level lies 0.16 eV below the valence-band top, and the hole gains up to 0.12 eV by exchange with itself.", "The remaining notes are on the crystal's structure and ground state.", "The ground state's band edges weren't searched for again with spin–orbit coupling, so its gap with that may be too wide."], "on_the_method": {"known_error": "This sort of defect wasn't checked systematically, but donors' levels deeper than 0.1 eV were 0.4 eV from measured ones on average, and anion vacancies' 0.2 eV."}}, "run_times": {"this_property": ["Our DFT code, r²SCAN DFPT permittivity and Born charges with their ground state (24 atoms, 80 k-points, further k-points of its own for the field's response): 5.4 min on 16 vCPUs (AMD EPYC).", "Our DFT code, RPA@r²SCAN dielectric matrix at one q-point with its ground state (24 atoms, 4 k-points, 2,507 empty bands, 100 eV screening cutoff): 5.2 min on 16 vCPUs (Intel Xeon).", "Our DFT code, DD-RSH-CAM single point (24 atoms, 25 k-points): 5.4 min on 32 vCPUs (Intel Xeon).", "Our DFT code, DD-RSH-CAM's screened stand-in single point with band energies (24 atoms, 25 k-points, bands at 1 k-point): 6.2 min on 32 vCPUs (Intel Xeon).", "Our DFT code, r²SCAN single point (24 atoms, 20 k-points): 29 s on 4 vCPUs (AMD EPYC 9R45).", "Our DFT code, r²SCAN single point (24 atoms, 80 k-points): 26 s on 16 vCPUs (AMD EPYC).", "Our DFT code, r²SCAN single point with band energies, 3 runs (24 atoms): from 54 s (35 k-points, bands at 4 k-points) to 5.1 min (42 k-points, bands at 62 k-points) on 4 vCPUs (Intel Xeon), summing to 7.1 min.", "Our DFT code, HSE06 single point with band energies (24 atoms, 25 k-points, bands at 1 k-point): 7.7 min on 32 vCPUs (Intel Xeon).", "Our DFT code, r²SCAN DFPT Γ-point phonons, permittivity and Born charges with their ground state (24 atoms, 80 k-points, further k-points of its own for the field's response): 12 min on 16 vCPUs (AMD EPYC).", "pydefect, finite-size charge corrections, 8 runs: 2 to 4 s each on 4 vCPUs (Intel Xeon), summing to 20 s.", "Its runs, timed or not, include those on the perfect crystal, and the semilocal search for the defect's structures."]}}